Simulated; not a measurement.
{"formula": "HfTa2P", "space_group": "Cmcm", "property": "plasma frequency and Fermi velocity", "method": {"name": "r²SCAN", "program": "The DFT code and BoltzTraP2 26.3.1", "known_error": "In our tests on 28 metals, its plasma frequencies missed the measured ones by 13% in the median and were mostly too high, most of all in the magnets Fe and FeSn, at 1.7 and 2.6 times the measured."}, "notes": ["BoltzTraP2 interpolated the bands from 264 irreducible k-points. The sums over the Fermi surface are at 300 K, without spin–orbit coupling. The plasma frequency is Drude's, unscreened. All electrons are taken to have one mean free path λ, which isn't calculated. Correlations that make electrons heavier are left out."], "values": {"plasma_frequency_eV": 3.99, "rms_fermi_velocity_1e5_m_per_s": 5.25, "resistivity_times_mean_free_path_1e-16_ohm_m2": 17.2, "lowest_plasma_frequency_eV": 3.78, "highest_plasma_frequency_eV": 4.23, "resistivity_times_mean_free_path_along_best_axis_1e-16_ohm_m2": 16.7, "resistivity_times_mean_free_path_along_worst_axis_1e-16_ohm_m2": 18.2}, "structure": {"cell": {"a": 3.503, "b": 9.871, "c": 7.952}, "sites": [["Hf", "4c", 0, 0.0432, 0.25], ["Ta", "8f", 0, 0.3527, 0.0534], ["P", "4c", 0, 0.7553, 0.25]], "relaxed_in": "r²SCAN", "starting_structure": "a calculated one from the Alexandria database"}, "ground_state": {"method": "r²SCAN", "program": "dft", "energy_above_hull_meV_per_atom": 3, "magnetic_order": "none"}, "notes_on_the_results": {"notes": ["The plasma frequency is 4.23 eV along c, 3.95 along a and 3.78 along b, with a root mean square of 3.99. On their own k-mesh, these sums have 0.38 states per eV and atom at the Fermi level.", "The resistivity times λ is 16.7 × 10⁻¹⁶ Ω m² along c, 16.8 along a and 18.2 along b, with a harmonic mean of 17.2."]}, "run_times": {"this_property": ["r²SCAN single point with band energies (8 atoms, 324 k-points, bands at 120 k-points): 15 s on 4 vCPUs (AMD EPYC).", "r²SCAN single point with band energies, 2 runs (8 atoms, 324 k-points): 9 s (bands at 264 k-points) and 13 s (bands at 320 k-points) on 16 vCPUs (AMD EPYC).", "BoltzTraP2, band interpolation and Boltzmann transport, 2 runs (8 atoms, 6 bands): 6 s (120 irreducible k-points) and 6 s (264 irreducible k-points) on 4 vCPUs (AMD EPYC).", "Together these used 7.7 vCPU-minutes."]}}